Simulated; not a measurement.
{"formula": "C10H24CdCl2N4S2", "space_group": "P-1", "property": "infrared spectrum", "method": {"name": "r²SCAN+rVV10, from the harmonic vibrations at Γ and the Born charges, with the response to a field in r²SCAN", "program": "dft", "known_error": "In our tests of r²SCAN on 200 measured infrared and Raman lines of 41 crystals, half of the frequencies were within 1.6% and nine in ten within 7%, soft ones worst, but no intensity was compared with a measurement."}, "notes": ["By symmetry, the optical modes are 63Ag, seen in Raman spectra alone; and 63Au, seen in infrared spectra alone.", "Only a few kinds of bond are examined in naming a mode's motion, so it may also stretch others.", "The lines are at their harmonic, transverse frequencies. Stability away from Γ wasn't calculated. Intensities are areas, averaged over directions and for a mole of the formula as it's written. A relative one has the largest as 100, and is null where symmetry forbids the line. Only the main shares of the kinetic energy are given.", "Harmonic stretches of bonds to H lie several per cent above the real ones.", "The remaining notes are on the crystal's structure and ground state.", "The gap in r²SCAN+rVV10 is typically 20 to 30% too narrow, by our tests."], "caution": "Some of these results are doubtful; see the notes after them.", "structure": {"cell": {"a": 5.901, "b": 8.599, "c": 9.826, "alpha": 107.09, "beta": 105.01, "gamma": 101.02}, "sites": [["N", "2i", 0.3918, 0.6754, 0.1653], ["N", "2i", 0.3901, 0.0439, 0.1572], ["H", "2i", 0.1482, 0.5533, 0.3294], ["H", "2i", 0.1703, 0.1199, 0.6348], ["H", "2i", 0.1872, 0.7744, 0.3773], ["H", "2i", 0.253, 0.4455, 0.7252], ["H", "2i", 0.2403, 0.1131, 0.4686], ["H", "2i", 0.2831, 0.5526, 0.1001], ["H", "2i", 0.292, 0.4288, 0.55], ["H", "2i", 0.2874, 0.7561, 0.1518], ["H", "2i", 0.3495, 0.698, 0.509], ["H", "2i", 0.4037, 0.0311, 0.5962], ["H", "2i", 0.4663, 0.2997, 0.8763], ["H", "2i", 0.4759, 0.4283, 0.2789], ["Cd", "1a", 0, 0, 0], ["C", "2i", 0.2812, 0.679, 0.3893], ["C", "2i", 0.3186, 0.1313, 0.5877], ["C", "2i", 0.3875, 0.4471, 0.6671], ["C", "2i", 0.3999, 0.8919, 0.8137], ["C", "2i", 0.5059, 0.3054, 0.6705], ["S", "2i", 0.1078, 0.8014, 0.7656], ["Cl", "2i", 0.1496, 0.28, 0.9471]], "relaxed_in": "r²SCAN+rVV10", "starting_structure": "a measured one from the Crystallography Open Database"}, "values": {"infrared_active_lines": 63, "strongest_line_cm-1": 2107, "its_intensity_km_per_mol": 2419, "total_intensity_km_per_mol": 10849, "highest_polar_longitudinal_frequency_cm-1": 3368, "lines": [{"frequency_cm-1": 49, "symmetry": "Ag", "relative_intensity": null, "raman_active": true, "kinetic_energy": "C 49%, Cl 18%"}, {"frequency_cm-1": 54, "symmetry": "Au", "relative_intensity": 0, "raman_active": false, "kinetic_energy": "C 41%, S 19%, Cd 19%"}, {"frequency_cm-1": 58, "symmetry": "Au", "relative_intensity": 0, "raman_active": false, "kinetic_energy": "C 32%, Cd 22%, S 21%"}, {"frequency_cm-1": 63, "symmetry": "Ag", "relative_intensity": null, "raman_active": true, "kinetic_energy": "C 36%, S 33%, H 15%"}, {"frequency_cm-1": 73, "symmetry": "Ag", "relative_intensity": null, "raman_active": true, "kinetic_energy": "S 42%, C 17%, Cl 16%"}, {"frequency_cm-1": 76, "symmetry": "Au", "relative_intensity": 0, "raman_active": false, "kinetic_energy": "C 23%, Cd 21%, S 19%"}, {"frequency_cm-1": 81, "symmetry": "Ag", "relative_intensity": null, "raman_active": true, "kinetic_energy": "Cl 53%, N 19%"}, {"frequency_cm-1": 83, "symmetry": "Au", "relative_intensity": 0, "raman_active": false, "kinetic_energy": "Cd 21%, Cl 20%, S 18%"}, {"frequency_cm-1": 91, "symmetry": "Ag", "relative_intensity": null, "raman_active": true, "kinetic_energy": "C 58%, N 21%, H 16%", "motion": "shifts C₄H₉ groups"}, {"frequency_cm-1": 98, "symmetry": "Au", "relative_intensity": 3, "raman_active": false, "kinetic_energy": "C 51%, H 21%"}, {"frequency_cm-1": 98, "symmetry": "Au", "relative_intensity": 0, "raman_active": false, "kinetic_energy": "C 47%, H 19%, S 16%"}, {"frequency_cm-1": 100, "symmetry": "Ag", "relative_intensity": null, "raman_active": true, "kinetic_energy": "C 68%, H 22%"}, {"frequency_cm-1": 108, "symmetry": "Au", "relative_intensity": 3, "raman_active": false, "kinetic_energy": "C 38%, N 19%, H 19%"}, {"frequency_cm-1": 109, "symmetry": "Ag", "relative_intensity": null, "raman_active": true, "kinetic_energy": "C 33%, S 23%, N 18%"}, {"frequency_cm-1": 113, "symmetry": "Au", "relative_intensity": 3, "raman_active": false, "kinetic_energy": "N 45%, Cd 22%, C 18%"}, {"frequency_cm-1": 124, "symmetry": "Ag", "relative_intensity": null, "raman_active": true, "kinetic_energy": "C 43%, S 25%, N 17%"}, {"frequency_cm-1": 124, "symmetry": "Au", "relative_intensity": 5, "raman_active": false, "kinetic_energy": "N 29%, Cd 29%, C 18%"}, {"frequency_cm-1": 132, "symmetry": "Ag", "relative_intensity": null, "raman_active": true, "kinetic_energy": "N 48%, C 24%"}, {"frequency_cm-1": 145, "symmetry": "Ag", "relative_intensity": null, "raman_active": true, "kinetic_energy": "N 34%, C 21%, Cl 21%"}, {"frequency_cm-1": 146, "symmetry": "Au", "relative_intensity": 3, "raman_active": false, "kinetic_energy": "Cl 42%, C 19%"}, {"frequency_cm-1": 147, "symmetry": "Ag", "relative_intensity": null, "raman_active": true, "kinetic_energy": "S 50%, Cl 21%, C 18%"}, {"frequency_cm-1": 157, "symmetry": "Ag", "relative_intensity": null, "raman_active": true, "kinetic_energy": "Cl 44%, N 31%, C 15%"}, {"frequency_cm-1": 174, "symmetry": "Au", "relative_intensity": 8, "raman_active": false, "kinetic_energy": "Cl 40%, C 20%, N 17%"}, {"frequency_cm-1": 183, "symmetry": "Au", "relative_intensity": 1, "raman_active": false, "kinetic_energy": "S 57%, Cd 19%"}, {"frequency_cm-1": 186, "symmetry": "Ag", "relative_intensity": null, "raman_active": true, "kinetic_energy": "Cl 45%, N 23%, C 21%"}, {"frequency_cm-1": 201, "symmetry": "Au", "relative_intensity": 6, "raman_active": false, "kinetic_energy": "Cl 63%"}, {"frequency_cm-1": 220, "symmetry": "Au", "relative_intensity": 5, "raman_active": false, "kinetic_energy": "N 40%, Cd 18%, S 17%"}, {"frequency_cm-1": 222, "symmetry": "Ag", "relative_intensity": null, "raman_active": true, "kinetic_energy": "Cl 38%, N 25%, S 18%"}, {"frequency_cm-1": 248, "symmetry": "Ag", "relative_intensity": null, "raman_active": true, "kinetic_energy": "H 96%", "motion": "bends C₄H₉ groups"}, {"frequency_cm-1": 254, "symmetry": "Au", "relative_intensity": 0, "raman_active": false, "kinetic_energy": "H 95%", "motion": "bends C₄H₉ groups"}, {"frequency_cm-1": 299, "symmetry": "Au", "relative_intensity": 3, "raman_active": false, "kinetic_energy": "H 94%", "motion": "bends C₄H₉ groups"}, {"frequency_cm-1": 307, "symmetry": "Ag", "relative_intensity": null, "raman_active": true, "kinetic_energy": "H 93%", "motion": "bends C₄H₉ groups"}, {"frequency_cm-1": 312, "symmetry": "Au", "relative_intensity": 0, "raman_active": false, "kinetic_energy": "H 96%", "motion": "bends C₄H₉ groups"}, {"frequency_cm-1": 321, "symmetry": "Au", "relative_intensity": 3, "raman_active": false, "kinetic_energy": "H 74%, C 23%"}, {"frequency_cm-1": 322, "symmetry": "Ag", "relative_intensity": null, "raman_active": true, "kinetic_energy": "H 83%, C 15%", "motion": "bends C₄H₉ groups"}, {"frequency_cm-1": 326, "symmetry": "Ag", "relative_intensity": null, "raman_active": true, "kinetic_energy": "H 84%"}, {"frequency_cm-1": 351, "symmetry": "Au", "relative_intensity": 1, "raman_active": false, "kinetic_energy": "C 43%, H 41%, N 15%", "motion": "bends C₄H₉ groups"}, {"frequency_cm-1": 359, "symmetry": "Ag", "relative_intensity": null, "raman_active": true, "kinetic_energy": "H 51%, C 33%, N 16%"}, {"frequency_cm-1": 366, "symmetry": "Au", "relative_intensity": 0, "raman_active": false, "kinetic_energy": "H 59%, C 25%, N 16%"}, {"frequency_cm-1": 368, "symmetry": "Ag", "relative_intensity": null, "raman_active": true, "kinetic_energy": "H 56%, C 31%"}, {"frequency_cm-1": 427, "symmetry": "Au", "relative_intensity": 0, "raman_active": false, "kinetic_energy": "H 44%, C 37%, N 19%", "motion": "bends C₄H₉ groups"}, {"frequency_cm-1": 430, "symmetry": "Ag", "relative_intensity": null, "raman_active": true, "kinetic_energy": "H 43%, C 38%, N 19%", "motion": "bends C₄H₉ groups"}, {"frequency_cm-1": 445, "symmetry": "Au", "relative_intensity": 2, "raman_active": false, "kinetic_energy": "C 43%, H 41%, N 16%"}, {"frequency_cm-1": 446, "symmetry": "Ag", "relative_intensity": null, "raman_active": true, "kinetic_energy": "C 44%, H 40%, N 15%"}, {"frequency_cm-1": 451, "symmetry": "Ag", "relative_intensity": null, "raman_active": true, "kinetic_energy": "C 44%, H 43%"}, {"frequency_cm-1": 457, "symmetry": "Au", "relative_intensity": 0, "raman_active": false, "kinetic_energy": "C 45%, H 43%"}, {"frequency_cm-1": 479, "symmetry": "Au", "relative_intensity": 0, "raman_active": false, "kinetic_energy": "C 73%, N 20%", "motion": "bends SCN groups"}, {"frequency_cm-1": 483, "symmetry": "Ag", "relative_intensity": null, "raman_active": true, "kinetic_energy": "C 73%, N 22%", "motion": "bends SCN groups"}, {"frequency_cm-1": 485, "symmetry": "Au", "relative_intensity": 0, "raman_active": false, "kinetic_energy": "C 71%, N 25%", "motion": "bends SCN groups"}, {"frequency_cm-1": 490, "symmetry": "Ag", "relative_intensity": null, "raman_active": true, "kinetic_energy": "C 72%, N 22%", "motion": "bends SCN groups"}, {"frequency_cm-1": 740, "symmetry": "Au", "relative_intensity": 0, "raman_active": false, "kinetic_energy": "C 52%, N 28%, H 20%"}, {"frequency_cm-1": 743, "symmetry": "Ag", "relative_intensity": null, "raman_active": true, "kinetic_energy": "C 52%, N 28%, H 20%"}, {"frequency_cm-1": 813, "symmetry": "Au", "relative_intensity": 0, "raman_active": false, "kinetic_energy": "S 40%, N 39%, C 20%", "motion": "stretches C–S"}, {"frequency_cm-1": 815, "symmetry": "Ag", "relative_intensity": null, "raman_active": true, "kinetic_energy": "S 41%, N 39%, C 20%", "motion": "stretches C–S"}, {"frequency_cm-1": 885, "symmetry": "Ag", "relative_intensity": null, "raman_active": true, "kinetic_energy": "C 49%, H 35%, N 16%"}, {"frequency_cm-1": 885, "symmetry": "Au", "relative_intensity": 0, "raman_active": false, "kinetic_energy": "C 49%, H 35%, N 16%"}, {"frequency_cm-1": 940, "symmetry": "Ag", "relative_intensity": null, "raman_active": true, "kinetic_energy": "H 60%, C 39%", "motion": "bends C₄H₉ groups"}, {"frequency_cm-1": 944, "symmetry": "Au", "relative_intensity": 0, "raman_active": false, "kinetic_energy": "H 59%, C 41%", "motion": "bends C₄H₉ groups"}, {"frequency_cm-1": 946, "symmetry": "Au", "relative_intensity": 0, "raman_active": false, "kinetic_energy": "H 55%, C 45%", "motion": "bends C₄H₉ groups"}, {"frequency_cm-1": 950, "symmetry": "Ag", "relative_intensity": null, "raman_active": true, "kinetic_energy": "H 55%, C 45%", "motion": "bends C₄H₉ groups"}, {"frequency_cm-1": 972, "symmetry": "Au", "relative_intensity": 0, "raman_active": false, "kinetic_energy": "H 81%, C 19%", "motion": "bends C₄H₉ groups"}, {"frequency_cm-1": 973, "symmetry": "Ag", "relative_intensity": null, "raman_active": true, "kinetic_energy": "H 82%, C 18%", "motion": "bends C₄H₉ groups"}, {"frequency_cm-1": 990, "symmetry": "Ag", "relative_intensity": null, "raman_active": true, "kinetic_energy": "H 71%, C 25%"}, {"frequency_cm-1": 990, "symmetry": "Au", "relative_intensity": 0, "raman_active": false, "kinetic_energy": "H 72%, C 23%"}, {"frequency_cm-1": 992, "symmetry": "Ag", "relative_intensity": null, "raman_active": true, "kinetic_energy": "H 75%, C 19%"}, {"frequency_cm-1": 997, "symmetry": "Au", "relative_intensity": 0, "raman_active": false, "kinetic_energy": "H 75%, C 20%"}, {"frequency_cm-1": 1105, "symmetry": "Ag", "relative_intensity": null, "raman_active": true, "kinetic_energy": "H 72%, C 20%", "motion": "bends C₄H₉ groups"}, {"frequency_cm-1": 1107, "symmetry": "Au", "relative_intensity": 0, "raman_active": false, "kinetic_energy": "H 72%, C 21%", "motion": "bends C₄H₉ groups"}, {"frequency_cm-1": 1112, "symmetry": "Ag", "relative_intensity": null, "raman_active": true, "kinetic_energy": "H 72%, C 20%", "motion": "bends C₄H₉ groups"}, {"frequency_cm-1": 1114, "symmetry": "Au", "relative_intensity": 0, "raman_active": false, "kinetic_energy": "H 73%, C 19%", "motion": "bends C₄H₉ groups"}, {"frequency_cm-1": 1224, "symmetry": "Au", "relative_intensity": 7, "raman_active": false, "kinetic_energy": "C 60%, H 40%", "motion": "bends C₄H₉ groups"}, {"frequency_cm-1": 1231, "symmetry": "Ag", "relative_intensity": null, "raman_active": true, "kinetic_energy": "C 60%, H 39%", "motion": "bends C₄H₉ groups"}, {"frequency_cm-1": 1312, "symmetry": "Ag", "relative_intensity": null, "raman_active": true, "kinetic_energy": "C 59%, H 36%"}, {"frequency_cm-1": 1312, "symmetry": "Au", "relative_intensity": 5, "raman_active": false, "kinetic_energy": "C 57%, H 37%"}, {"frequency_cm-1": 1318, "symmetry": "Au", "relative_intensity": 5, "raman_active": false, "kinetic_energy": "C 57%, H 38%"}, {"frequency_cm-1": 1318, "symmetry": "Ag", "relative_intensity": null, "raman_active": true, "kinetic_energy": "C 58%, H 37%"}, {"frequency_cm-1": 1388, "symmetry": "Ag", "relative_intensity": null, "raman_active": true, "kinetic_energy": "H 79%, C 21%", "motion": "bends C₄H₉ groups"}, {"frequency_cm-1": 1389, "symmetry": "Au", "relative_intensity": 3, "raman_active": false, "kinetic_energy": "H 79%, C 21%", "motion": "bends C₄H₉ groups"}, {"frequency_cm-1": 1391, "symmetry": "Au", "relative_intensity": 2, "raman_active": false, "kinetic_energy": "H 79%, C 21%", "motion": "bends C₄H₉ groups"}, {"frequency_cm-1": 1396, "symmetry": "Ag", "relative_intensity": null, "raman_active": true, "kinetic_energy": "H 78%, C 22%", "motion": "bends C₄H₉ groups"}, {"frequency_cm-1": 1415, "symmetry": "Au", "relative_intensity": 3, "raman_active": false, "kinetic_energy": "H 81%, C 19%", "motion": "bends C₄H₉ groups"}, {"frequency_cm-1": 1421, "symmetry": "Ag", "relative_intensity": null, "raman_active": true, "kinetic_energy": "H 80%, C 19%", "motion": "bends C₄H₉ groups"}, {"frequency_cm-1": 1459, "symmetry": "Ag", "relative_intensity": null, "raman_active": true, "kinetic_energy": "H 96%", "motion": "bends C₄H₉ groups"}, {"frequency_cm-1": 1461, "symmetry": "Au", "relative_intensity": 0, "raman_active": false, "kinetic_energy": "H 96%", "motion": "bends C₄H₉ groups"}, {"frequency_cm-1": 1471, "symmetry": "Au", "relative_intensity": 0, "raman_active": false, "kinetic_energy": "H 96%", "motion": "bends C₄H₉ groups"}, {"frequency_cm-1": 1474, "symmetry": "Ag", "relative_intensity": null, "raman_active": true, "kinetic_energy": "H 96%", "motion": "bends C₄H₉ groups"}, {"frequency_cm-1": 1476, "symmetry": "Au", "relative_intensity": 0, "raman_active": false, "kinetic_energy": "H 96%", "motion": "bends C₄H₉ groups"}, {"frequency_cm-1": 1477, "symmetry": "Ag", "relative_intensity": null, "raman_active": true, "kinetic_energy": "H 96%", "motion": "bends C₄H₉ groups"}, {"frequency_cm-1": 1485, "symmetry": "Au", "relative_intensity": 0, "raman_active": false, "kinetic_energy": "H 93%", "motion": "bends C₄H₉ groups"}, {"frequency_cm-1": 1490, "symmetry": "Ag", "relative_intensity": null, "raman_active": true, "kinetic_energy": "H 93%", "motion": "bends C₄H₉ groups"}, {"frequency_cm-1": 1491, "symmetry": "Au", "relative_intensity": 0, "raman_active": false, "kinetic_energy": "H 94%", "motion": "bends C₄H₉ groups"}, {"frequency_cm-1": 1494, "symmetry": "Ag", "relative_intensity": null, "raman_active": true, "kinetic_energy": "H 95%", "motion": "bends C₄H₉ groups"}, {"frequency_cm-1": 1504, "symmetry": "Au", "relative_intensity": 4, "raman_active": false, "kinetic_energy": "H 94%", "motion": "bends C₄H₉ groups"}, {"frequency_cm-1": 1509, "symmetry": "Ag", "relative_intensity": null, "raman_active": true, "kinetic_energy": "H 95%", "motion": "bends C₄H₉ groups"}, {"frequency_cm-1": 1527, "symmetry": "Ag", "relative_intensity": null, "raman_active": true, "kinetic_energy": "H 87%", "motion": "bends NH₃ groups"}, {"frequency_cm-1": 1527, "symmetry": "Au", "relative_intensity": 6, "raman_active": false, "kinetic_energy": "H 86%", "motion": "bends NH₃ groups"}, {"frequency_cm-1": 1602, "symmetry": "Ag", "relative_intensity": null, "raman_active": true, "kinetic_energy": "H 96%", "motion": "bends NH₃ groups"}, {"frequency_cm-1": 1605, "symmetry": "Au", "relative_intensity": 12, "raman_active": false, "kinetic_energy": "H 96%", "motion": "bends NH₃ groups"}, {"frequency_cm-1": 1646, "symmetry": "Au", "relative_intensity": 8, "raman_active": false, "kinetic_energy": "H 96%", "motion": "bends NH₃ groups"}, {"frequency_cm-1": 1661, "symmetry": "Ag", "relative_intensity": null, "raman_active": true, "kinetic_energy": "H 96%", "motion": "bends NH₃ groups"}, {"frequency_cm-1": 2099, "symmetry": "Ag", "relative_intensity": null, "raman_active": true, "kinetic_energy": "C 61%, N 39%", "motion": "stretches C–N"}, {"frequency_cm-1": 2107, "symmetry": "Au", "relative_intensity": 100, "raman_active": false, "kinetic_energy": "C 61%, N 39%", "motion": "stretches C–N"}, {"frequency_cm-1": 3024, "symmetry": "Au", "relative_intensity": 1, "raman_active": false, "kinetic_energy": "H 97%", "motion": "stretches C–H symmetrically"}, {"frequency_cm-1": 3024, "symmetry": "Ag", "relative_intensity": null, "raman_active": true, "kinetic_energy": "H 97%", "motion": "stretches C–H symmetrically"}, {"frequency_cm-1": 3026, "symmetry": "Au", "relative_intensity": 1, "raman_active": false, "kinetic_energy": "H 97%", "motion": "stretches C–H symmetrically"}, {"frequency_cm-1": 3026, "symmetry": "Ag", "relative_intensity": null, "raman_active": true, "kinetic_energy": "H 97%", "motion": "stretches C–H symmetrically"}, {"frequency_cm-1": 3031, "symmetry": "Au", "relative_intensity": 0, "raman_active": false, "kinetic_energy": "H 97%", "motion": "stretches C–H symmetrically"}, {"frequency_cm-1": 3031, "symmetry": "Ag", "relative_intensity": null, "raman_active": true, "kinetic_energy": "H 97%", "motion": "stretches C–H symmetrically"}, {"frequency_cm-1": 3103, "symmetry": "Au", "relative_intensity": 2, "raman_active": false, "kinetic_energy": "H 91%", "motion": "stretches C–H antisymmetrically"}, {"frequency_cm-1": 3104, "symmetry": "Ag", "relative_intensity": null, "raman_active": true, "kinetic_energy": "H 91%", "motion": "stretches C–H antisymmetrically"}, {"frequency_cm-1": 3106, "symmetry": "Au", "relative_intensity": 0, "raman_active": false, "kinetic_energy": "H 91%", "motion": "stretches C–H antisymmetrically"}, {"frequency_cm-1": 3106, "symmetry": "Ag", "relative_intensity": null, "raman_active": true, "kinetic_energy": "H 91%", "motion": "stretches C–H antisymmetrically"}, {"frequency_cm-1": 3107, "symmetry": "Ag", "relative_intensity": null, "raman_active": true, "kinetic_energy": "H 91%", "motion": "stretches C–H antisymmetrically"}, {"frequency_cm-1": 3108, "symmetry": "Au", "relative_intensity": 2, "raman_active": false, "kinetic_energy": "H 91%", "motion": "stretches C–H antisymmetrically"}, {"frequency_cm-1": 3116, "symmetry": "Ag", "relative_intensity": null, "raman_active": true, "kinetic_energy": "H 91%", "motion": "stretches C–H antisymmetrically"}, {"frequency_cm-1": 3118, "symmetry": "Au", "relative_intensity": 7, "raman_active": false, "kinetic_energy": "H 91%", "motion": "stretches C–H antisymmetrically"}, {"frequency_cm-1": 3120, "symmetry": "Au", "relative_intensity": 2, "raman_active": false, "kinetic_energy": "H 91%", "motion": "stretches C–H antisymmetrically"}, {"frequency_cm-1": 3122, "symmetry": "Ag", "relative_intensity": null, "raman_active": true, "kinetic_energy": "H 91%", "motion": "stretches C–H antisymmetrically"}, {"frequency_cm-1": 3124, "symmetry": "Au", "relative_intensity": 0, "raman_active": false, "kinetic_energy": "H 91%", "motion": "stretches C–H antisymmetrically"}, {"frequency_cm-1": 3129, "symmetry": "Ag", "relative_intensity": null, "raman_active": true, "kinetic_energy": "H 91%", "motion": "stretches C–H antisymmetrically"}, {"frequency_cm-1": 3134, "symmetry": "Ag", "relative_intensity": null, "raman_active": true, "kinetic_energy": "H 93%", "motion": "stretches N–H"}, {"frequency_cm-1": 3135, "symmetry": "Au", "relative_intensity": 89, "raman_active": false, "kinetic_energy": "H 95%", "motion": "stretches N–H"}, {"frequency_cm-1": 3212, "symmetry": "Ag", "relative_intensity": null, "raman_active": true, "kinetic_energy": "H 94%", "motion": "stretches N–H"}, {"frequency_cm-1": 3227, "symmetry": "Au", "relative_intensity": 92, "raman_active": false, "kinetic_energy": "H 93%", "motion": "stretches N–H"}, {"frequency_cm-1": 3359, "symmetry": "Ag", "relative_intensity": null, "raman_active": true, "kinetic_energy": "H 93%", "motion": "stretches N–H"}, {"frequency_cm-1": 3361, "symmetry": "Au", "relative_intensity": 39, "raman_active": false, "kinetic_energy": "H 93%", "motion": "stretches N–H"}]}, "ground_state": {"method": "r²SCAN+rVV10", "program": "dft", "energy_above_hull_meV_per_atom": 109, "magnetic_order": "none"}, "notes_on_the_results": {"notes": ["The second strongest line, at 3227 cm⁻¹, is 92% as strong as the strongest, so a small error could make them change places.", "The Born charges, as means over directions and each element's atoms, are −1.07 for N, 0.14 for H, 2.56 for Cd, 0.24 for C, −0.84 for S and −1.24 for Cl. A line's dipole needn't follow from the mean Born charges, since their principal values run from −2.79 to −0.57 for N, from −0.16 to 1.15 for H, from 1.99 to 3.31 for Cd, from −0.15 to 2.87 for C, from −1.75 to −0.22 for S and from −1.61 to −0.90 for Cl.", "The lowest vibration at Γ, at 49 cm⁻¹, is too near zero to tell whether the crystal would distort.", "The remaining notes are on the crystal's structure and ground state.", "Its volume ends 5% smaller than in the measured structure from which it began. The calculation leaves out thermal and zero-point expansion."]}, "run_times": {"this_property": ["r²SCAN+rVV10 finite-difference Γ-point phonons with their ground state (43 atoms, 36 k-points): 31 min on 16 vCPUs (Intel Xeon).", "r²SCAN DFPT permittivity and Born charges with their ground state (43 atoms, 36 k-points, further k-points of its own for the field's response): 38 s on 16 vCPUs (Intel Xeon).", "Together these used 8.4 vCPU-hours."]}}